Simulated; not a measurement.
{"formula": "Na2AgPuBr8", "space_group": "P2/m", "property": "magnetic ground state among collinear orders", "method": {"name": "r²SCAN+rVV10", "program": "dft", "known_error": "On compounds of Ce, Yb and the actinides in our tests, it told rightly whether a magnet has a net moment or is an antiferromagnet in 29 of 41, and gave moments to 30 of 43 that have no magnetic order."}, "notes": ["The moments are spins alone, and a site's is that within a sphere whose radius is about 0.4 of its atom's shortest bond.", "A label such as Br1 counts that element's sites, in the structure's order.", "The values with spin–orbit coupling rest on a further run, with no atom moved and the spins started along c. All the others leave it out. A small change in an actinide's spin doesn't show that the coupling matters little.", "A partly filled 5f shell has several states in r²SCAN, and a calculation can end in one that is up to 0.1 eV per atom above the lowest, with another gap and another ranking of the magnetic orders.", "The moments on plutonium are the spins alone, without the orbital moment, which opposes the spin and is usually as large or larger. The real moments on plutonium, and their order, may be quite different, or they may vanish. With five 5f electrons plutonium's real moment is about 1 μB at most, and with six it is zero, so a larger spin here doesn't mean a larger real moment.", "r²SCAN puts the filled 5f levels of plutonium too high and the empty ones too low, which can close a gap.", "Without a U, r²SCAN+rVV10 can turn an insulating oxide or halide with moments into a metal.", "r²SCAN+rVV10 can give a metal moments that are too large, or that the real one lacks, and can choose the wrong order."], "caution": "Some of these results are doubtful; see the notes after them.", "values": {"magnetic_order": "antiferromagnetic", "kind_of_order_is_decided_in_this_method": false, "net_moment_μB_per_formula_unit": 0.0, "site_moments_μB": {"Ag": [0.28, -0.28], "Pu": [4.03, -4.03], "Br1": [0.13, -0.13], "Br2": [0.05, -0.05]}, "with_spin_orbit": {"sizes_of_spin_moments_μB": {"Ag": 0.29, "Pu": 3.81}, "net_spin_moment_μB_per_formula_unit": 0.94}, "without_it_on_the_same_k_points": {"sizes_of_spin_moments_μB": {"Ag": 0.27, "Pu": 4.03}, "net_spin_moment_μB_per_formula_unit": 0.0}, "list_of_orders": [{"order": "the ground state's order (spins opposed in all of the Pu–Pu pairs at 6.46 Å, all at 6.72 Å and none at 8.41 Å)", "energy_meV_per_magnetic_atom": -47}, {"order": "spins opposed in none of the Pu–Pu pairs at 6.46 Å, all at 6.72 Å and all at 8.41 Å", "energy_meV_per_magnetic_atom": -25}, {"order": "spins opposed in all of the Pu–Pu pairs at 6.46 Å, none at 6.72 Å and all at 8.41 Å", "energy_meV_per_magnetic_atom": -12.7}, {"order": "spins opposed in all of the Pu–Pu pairs at 6.46 Å, none at 6.72 Å and none at 8.41 Å", "energy_meV_per_magnetic_atom": -12.3}, {"order": "parallel spins on Pu with Ag opposed", "energy_meV_per_magnetic_atom": 0}]}, "structure": {"cell": {"a": 6.463, "b": 8.414, "c": 6.724, "beta": 93.7}, "sites": [["Na", "2i", 0, 0.2386, 0], ["Ag", "1g", 0.5, 0, 0.5], ["Pu", "1h", 0.5, 0.5, 0.5], ["Br", "2m", 0.2691, 0, 0.175], ["Br", "2n", 0.2546, 0.5, 0.1529], ["Br", "4o", 0.2609, 0.2585, 0.6469]], "relaxed_in": "r²SCAN+rVV10", "starting_structure": "a calculated one from the Alexandria database"}, "ground_state": {"method": "r²SCAN+rVV10", "program": "dft", "energy_above_hull_meV_per_atom": 60}, "notes_on_the_results": {"notes": ["By their coarse meshes of k-points, the list's energies can be several meV off.", "The magnetic order is undecided, since the lowest states are too close to rank with confidence. One of them has a net moment of 4.8 μB per formula unit, and the values are for another. Spins are opposed in all of the Pu–Pu pairs at 6.46 Å and in all at 6.72 Å. The spins form alternating (1 0 −1) layers, 4.8 Å apart. With its spins parallel, the net moment is 4.84 μB per formula unit, which counts the spin outside the spheres too.", "This is the lowest state found from eight collinear starts. The list's distances and energies, per Pu, are from rougher runs with fewer k-points, on the structure relaxed from parallel spins. With the full k-points, and relaxed only where that promised a gain, this state lies 2.9 meV per Pu below parallel spins. Relaxing this order promised next to no gain, so its structure is the one to which the parallel start relaxed. The list leaves out further states, from −11.0 up.", "The list's differences are far larger than the final runs', so its states probably have other fillings of the orbitals, and those differences aren't couplings of the spins.", "Spin–orbit coupling takes the ground state's density of states at the Fermi level from 0.21 to 0.14 per eV per atom."]}}